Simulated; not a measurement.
{"formula": "Y2Te2S", "space_group": "Ibam", "property": "orbital make-up of the electronic states", "method": {"name": "r²SCAN+rVV10, with Löwdin's projections of the states", "program": "our DFT code", "known_error": "In our tests on 61 crystals, our DFT code and VASP agreed within 0.05 eV on a centre and 1 point on a share nine times in ten, but another choice of orbitals often changes a share by 10 to 60% of itself, and typically moves a centre by 0.1 eV, or by 0.3 for an early metal's d and 0.7 for a metal's p."}, "notes": ["Our DFT code projects the states on free atoms' orbitals, made orthogonal by Löwdin's method, and our own script averages over energy, so counts and shares are approximate.", "A shell's centre is the mean energy of the middle 80% of its filled states, over all its element's atoms, and its marks are the means around their 10% and 90% points. Its count includes its share of the bonds, so a formally empty shell has one too.", "Energies are from the valence-band top, and states are counted down to −17 eV. A shell may have gaps between its marks, so its centre is a mean and needn't be a level. Weight in a distant band can pull a mark far out, and the centre too.", "The shares of the highest filled and the lowest empty state are means over any states that are degenerate with them. Those within 0.3 eV can differ, since a flatter band nearby can outweigh that state.", "The rest of the states lies in shells that aren't named, such as most elements' outer s, or in no orbital, as between the atoms. Most metals' empty p shells aren't projected on, so their neighbours' counts and shares take in part of that weight.", "The d shell of Y is wide enough to take in part of the neighbours' states, so its weight in the filled states can be too high.", "These states are calculated without spin–orbit coupling, which would split Te 5p."], "caution": "The crystal's structure or ground state is in some doubt; see the notes after the results.", "structure": {"cell": {"a": 7.928, "b": 11.557, "c": 6.384}, "sites": [["Y", "8j", 0.2335, 0.1002, 0], ["Te", "8j", 0.1274, 0.3524, 0], ["S", "4a", 0, 0, 0.25]], "relaxed_in": "r²SCAN+rVV10", "starting_structure": "a calculated one from the Alexandria database"}, "values": {"filled_shells": {"Y 4d": {"electrons_per_atom": 1.8, "centre_eV": null, "lower_mark_eV": null, "upper_mark_eV": -1.3}, "Te 5s": {"electrons_per_atom": 1.7, "centre_eV": -10.9, "lower_mark_eV": -11.4, "upper_mark_eV": -10.1}, "Te 5p": {"electrons_per_atom": 4.7, "centre_eV": -2.43, "lower_mark_eV": -4.1, "upper_mark_eV": -1.1}, "S 3p": {"electrons_per_atom": 4.7, "centre_eV": -3.23, "lower_mark_eV": -4.6, "upper_mark_eV": -1.4}}, "shares_within_0.3_eV_of_the_valence_band_top_percent": {"Te 5p": 70, "S 3p": 20, "Y 4d": 7, "the rest": 3}, "shares_within_0.3_eV_of_the_conduction_band_bottom_percent": {"Y 4d": 93, "Te 5p": 2, "the rest": 4}, "shares_of_the_highest_filled_state_percent": {"Te 5p": 79, "S 3p": 18, "Y 4d": 1, "the rest": 2}, "shares_of_the_lowest_empty_state_percent": {"Y 4d": 96, "the rest": 4}}, "ground_state": {"method": "r²SCAN+rVV10", "program": "our DFT code", "energy_above_hull_meV_per_atom": 60, "magnetic_order": "none"}, "notes_on_the_results": {"notes": ["Part of Y 4d lies far down, among the s bands, which pull its lower mark down to −10.3 eV, and can pull its centre too, which comes out at −3.46 eV, so neither is given as a value.", "The remaining notes are on the crystal's structure and ground state.", "In r²SCAN+rVV10, a gap as narrow as this crystal's is often half the real one, or less."]}, "run_times": {"this_property": ["Our DFT code, r²SCAN+rVV10 single point with density of states (10 atoms, 6×6×6 k-mesh, 11×11×11 k-mesh for the density of states): 32 s on 16 vCPUs (AMD EPYC)."]}}